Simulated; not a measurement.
{"material": "amorphous Ga₀.₇Al₀.₃O₀.₉₁N₀.₃₉ on GaN", "family": "amorphous insulators on GaN and silicon carbide", "design": {"channel": "GaN", "host": "Ga", "guest": "Al", "share": 0.3, "nitrogen": 0.3}, "what": "one periodic stack of amorphous Ga₀.₇Al₀.₃O₀.₉₁N₀.₃₉ and GaN(0001), with two interfaces", "formula": "Al18Ga162H18N146O60", "method": "Quenched from the melt with the learned potential PET-MAD, and partly relaxed in r²SCAN with the channel's inner planes held. The barriers use this stack's line-up, HSE06 edges for the channel, and dielectric-dependent PBE0 edges for the vibrating glass. The channel is two mirrored halves, whose backs are capped with hydrogen and face each other across a gap.", "check_against_measurements": {"summary": "Barriers for holes were compared with 18 photoemission values from three groups, mostly of simple oxides on GaN. A change of insulator within one group's values was 0.63 eV off, against 1.03 eV for predicting no change, but among the metal oxides alone it was hardly better than predicting no change. Barriers for electrons failed the same check (1.6 eV off, no better than no change), and oxynitrides, the interface's own dipole and the other properties are unchecked.", "properties": {"barrier for holes": {"bar": "missed, with an error in a change of 0.63 eV, where 0.5 was allowed and predicting no change gives 1.03", "least_change_taken_as_resolved": "0.65 eV"}}, "failed": {"barrier for electrons": "an error in a change of 1.63 eV, against a bar of 0.50 and 1.60 for predicting no change"}}, "known_limit": "Against 12 measured cases on GaN and SiC, ten of this method's conduction edges were within about 0.8 eV, as often high as low. MgO's was about 3 eV too low, and that of an oxide of Al and Ti 1.5 eV too high. So a change in the barrier for electrons between insulators was no better than predicting none.", "caveats": ["By our own rule, a cell is partly crystallised if its cations' strongest Bragg peak is over half a perfect crystal's. Glassy ones have 0.15 to 0.4 of it, and some lie between.", "The hybrid's gaps of these glasses can miss those of real films by about 2 eV either way. Silica's is 9.9 eV against a measured 8.9 (Afanas'ev and Stesmans, 2000), and MgO's barriers on GaN are 2.3 eV for holes and 0.1 for electrons, against a measured 1.2 and 2.8 (Supardan and colleagues, 2019)."], "against_photoemission": "This very pair wasn't compared. In the check's Ga₂O₃ on GaN, the insulator's conduction edge over the channel's valence edge is 0.38 eV below one group's measured value, and the barrier for holes is within 0.1 eV of one group's measured value. Nitrogen moves the valence edge, and this design may miss by another amount.", "quench_ps": 14.4, "partly_crystallised": false, "strongest_bragg_peak_of_the_cations": 0.281, "barriers_ev": {"electrons": 0.899, "holes": -0.021}, "r2scan_gap_at_one_k_point_ev": 1.254, "largest_force_left_ev_angstrom": 0.046, "structure_from_learned_potential": {"lattice_angstrom": [[9.567, 5.524, 0.0], [-9.567, 5.524, 0.0], [0.0, 0.0, 47.837]], "sites_fractional": [["Ga", 0.004, 0.5047, 0.5869], ["Ga", 0.173, 0.8391, 0.5836], ["Ga", 0.0001, 0.9991, 0.5869], ["Ga", 0.1701, 0.3374, 0.5866], ["Ga", 0.3385, 0.6733, 0.5852], ["Ga", 0.3314, 0.1672, 0.5858], ["Ga", 0.5043, 0.5014, 0.5884], ["Ga", 0.6689, 0.8325, 0.5862], ["Ga", 0.5061, 0.0026, 0.5857], ["Ga", 0.6665, 0.3347, 0.5842], ["Ga", 0.8332, 0.6646, 0.5852], ["Ga", 0.8363, 0.1727, 0.5901], ["N", 0.1686, 0.6687, 0.5725], ["N", 0.3404, 0.0064, 0.5719], ["N", 0.1638, 0.1684, 0.5731], ["N", 0.3391, 0.504, 0.5742], ["N", 0.5038, 0.8357, 0.5721], ["N", 0.4989, 0.3348, 0.5731], ["N", 0.6658, 0.6638, 0.5726], ["N", 0.837, 0.0064, 0.574], ["N", 0.6716, 0.1703, 0.573], ["N", 0.8367, 0.4991, 0.5727], ["N", 0.0014, 0.833, 0.5726], ["N", 0.0027, 0.3369, 0.5748], ["Ga", 0.1666, 0.6664, 0.5318], ["Ga", 0.3351, 0.0015, 0.5316], ["Ga", 0.1656, 0.1665, 0.5322], ["Ga", 0.3348, 0.5005, 0.5326], ["Ga", 0.5008, 0.8338, 0.5318], ["Ga", 0.4995, 0.3338, 0.5321], ["Ga", 0.6659, 0.6661, 0.5321], ["Ga", 0.8341, 0.0016, 0.533], ["Ga", 0.6679, 0.1667, 0.5323], ["Ga", 0.8343, 0.5001, 0.5319], ["Ga", 0.9998, 0.8336, 0.5319], ["Ga", 0.9995, 0.3329, 0.533], ["N", 0.0, 0.5, 0.5188], ["N", 0.1667, 0.8333, 0.5188], ["N", 0.0, 0.0, 0.5188], ["N", 0.1667, 0.3333, 0.5188], ["N", 0.3333, 0.6667, 0.5188], ["N", 0.3333, 0.1667, 0.5188], ["N", 0.5, 0.5, 0.5188], ["N", 0.6667, 0.8333, 0.5188], ["N", 0.5, 0.0, 0.5188], ["N", 0.6667, 0.3333, 0.5188], ["N", 0.8333, 0.6667, 0.5188], ["N", 0.8333, 0.1667, 0.5188], ["Ga", 0.0, 0.5, 0.4779], ["Ga", 0.1667, 0.8333, 0.4779], ["Ga", 0.0, 0.0, 0.4779], ["Ga", 0.1667, 0.3333, 0.4779], ["Ga", 0.3333, 0.6667, 0.4779], ["Ga", 0.3333, 0.1667, 0.4779], ["Ga", 0.5, 0.5, 0.4779], ["Ga", 0.6667, 0.8333, 0.4779], ["Ga", 0.5, 0.0, 0.4779], ["Ga", 0.6667, 0.3333, 0.4779], ["Ga", 0.8333, 0.6667, 0.4779], ["Ga", 0.8333, 0.1667, 0.4779], ["N", 0.1667, 0.6667, 0.4646], ["N", 0.3333, 1.0, 0.4646], ["N", 0.1667, 0.1667, 0.4646], ["N", 0.3333, 0.5, 0.4646], ["N", 0.5, 0.8333, 0.4646], ["N", 0.5, 0.3333, 0.4646], ["N", 0.6667, 0.6667, 0.4646], ["N", 0.8333, 1.0, 0.4646], ["N", 0.6667, 0.1667, 0.4646], ["N", 0.8333, 0.5, 0.4646], ["N", 0.0, 0.8333, 0.4646], ["N", 1.0, 0.3333, 0.4646], ["Ga", 0.1667, 0.6667, 0.4236], ["Ga", 0.3333, 1.0, 0.4236], ["Ga", 0.1667, 0.1667, 0.4236], ["Ga", 0.3333, 0.5, 0.4236], ["Ga", 0.5, 0.8333, 0.4236], ["Ga", 0.5, 0.3333, 0.4236], ["Ga", 0.6667, 0.6667, 0.4236], ["Ga", 0.8333, 1.0, 0.4236], ["Ga", 0.6667, 0.1667, 0.4236], ["Ga", 0.8333, 0.5, 0.4236], ["Ga", 0.0, 0.8333, 0.4236], ["Ga", 1.0, 0.3333, 0.4236], ["N", 0.0, 0.5, 0.4103], ["N", 0.1667, 0.8333, 0.4103], ["N", 0.0, 0.0, 0.4103], ["N", 0.1667, 0.3333, 0.4103], ["N", 0.3333, 0.6667, 0.4103], ["N", 0.3333, 0.1667, 0.4103], ["N", 0.5, 0.5, 0.4103], ["N", 0.6667, 0.8333, 0.4103], ["N", 0.5, 0.0, 0.4103], ["N", 0.6667, 0.3333, 0.4103], ["N", 0.8333, 0.6667, 0.4103], ["N", 0.8333, 0.1667, 0.4103], ["Ga", 0.0, 0.5, 0.3694], ["Ga", 0.1667, 0.8333, 0.3694], ["Ga", 0.0, 0.0, 0.3694], ["Ga", 0.1667, 0.3333, 0.3694], ["Ga", 0.3333, 0.6667, 0.3694], ["Ga", 0.3333, 0.1667, 0.3694], ["Ga", 0.5, 0.5, 0.3694], ["Ga", 0.6667, 0.8333, 0.3694], ["Ga", 0.5, 0.0, 0.3694], ["Ga", 0.6667, 0.3333, 0.3694], ["Ga", 0.8333, 0.6667, 0.3694], ["Ga", 0.8333, 0.1667, 0.3694], ["N", 0.1667, 0.6667, 0.356], ["N", 0.3333, 1.0, 0.356], ["N", 0.1667, 0.1667, 0.356], ["N", 0.3333, 0.5, 0.356], ["N", 0.5, 0.8333, 0.356], ["N", 0.5, 0.3333, 0.356], ["N", 0.6667, 0.6667, 0.356], ["N", 0.8333, 1.0, 0.356], ["N", 0.6667, 0.1667, 0.356], ["N", 0.8333, 0.5, 0.356], ["N", 0.0, 0.8333, 0.356], ["N", 1.0, 0.3333, 0.356], ["H", 0.3333, 1.0, 0.3346], ["H", 0.1667, 0.1667, 0.3346], ["H", 0.3333, 0.5, 0.3346], ["H", 0.5, 0.8333, 0.3346], ["H", 0.6667, 0.6667, 0.3346], ["H", 0.6667, 0.1667, 0.3346], ["H", 0.8333, 0.5, 0.3346], ["H", 0.0, 0.8333, 0.3346], ["H", 1.0, 0.3333, 0.3346], ["Ga", 0.9986, 0.5021, 0.9975], ["Ga", 0.1688, 0.8332, 0.9986], ["Ga", 0.0011, 0.9994, 0.0028], ["Ga", 0.1636, 0.3317, 0.0014], ["Ga", 0.3312, 0.6626, 0.0013], ["Ga", 0.3356, 0.1664, 0.9996], ["Ga", 0.4981, 0.4954, 0.9975], ["Ga", 0.6685, 0.8329, 0.0024], ["Ga", 0.4984, 0.9973, 0.0001], ["Ga", 0.6629, 0.3298, 0.0019], ["Ga", 0.8331, 0.6692, 0.0002], ["Ga", 0.8315, 0.1672, 0.002], ["N", 0.1646, 0.663, 0.0131], ["N", 0.3344, 0.9989, 0.0139], ["N", 0.1674, 0.1677, 0.0142], ["N", 0.3334, 0.4971, 0.0128], ["N", 0.4987, 0.8302, 0.0133], ["N", 0.4994, 0.3342, 0.0139], ["N", 0.664, 0.6631, 0.0132], ["N", 0.8336, 0.0013, 0.0144], ["N", 0.6636, 0.1634, 0.0143], ["N", 0.8329, 0.5006, 0.0122], ["N", 0.0012, 0.8317, 0.0137], ["N", 0.9989, 0.337, 0.0133], ["Ga", 0.1659, 0.6662, 0.0539], ["Ga", 0.3333, 0.9999, 0.0541], ["Ga", 0.1677, 0.1671, 0.0546], ["Ga", 0.3341, 0.4996, 0.0541], ["Ga", 0.4995, 0.8334, 0.0545], ["Ga", 0.4993, 0.3335, 0.0542], ["Ga", 0.666, 0.6651, 0.0542], ["Ga", 0.8336, 0.0005, 0.0551], ["Ga", 0.6657, 0.1659, 0.0548], ["Ga", 0.8341, 0.5003, 0.0538], ["Ga", 0.0008, 0.8327, 0.0544], ["Ga", 0.0003, 0.3349, 0.0543], ["N", 0.0, 0.5, 0.0677], ["N", 0.1667, 0.8333, 0.0677], ["N", 0.0, 0.0, 0.0677], ["N", 0.1667, 0.3333, 0.0677], ["N", 0.3333, 0.6667, 0.0677], ["N", 0.3333, 0.1667, 0.0677], ["N", 0.5, 0.5, 0.0677], ["N", 0.6667, 0.8333, 0.0677], ["N", 0.5, 0.0, 0.0677], ["N", 0.6667, 0.3333, 0.0677], ["N", 0.8333, 0.6667, 0.0677], ["N", 0.8333, 0.1667, 0.0677], ["Ga", 0.0, 0.5, 0.1086], ["Ga", 0.1667, 0.8333, 0.1086], ["Ga", 0.0, 0.0, 0.1086], ["Ga", 0.1667, 0.3333, 0.1086], ["Ga", 0.3333, 0.6667, 0.1086], ["Ga", 0.3333, 0.1667, 0.1086], ["Ga", 0.5, 0.5, 0.1086], ["Ga", 0.6667, 0.8333, 0.1086], ["Ga", 0.5, 0.0, 0.1086], ["Ga", 0.6667, 0.3333, 0.1086], ["Ga", 0.8333, 0.6667, 0.1086], ["Ga", 0.8333, 0.1667, 0.1086], ["N", 0.1667, 0.6667, 0.122], ["N", 0.3333, 1.0, 0.122], ["N", 0.1667, 0.1667, 0.122], ["N", 0.3333, 0.5, 0.122], ["N", 0.5, 0.8333, 0.122], ["N", 0.5, 0.3333, 0.122], ["N", 0.6667, 0.6667, 0.122], ["N", 0.8333, 1.0, 0.122], ["N", 0.6667, 0.1667, 0.122], ["N", 0.8333, 0.5, 0.122], ["N", 0.0, 0.8333, 0.122], ["N", 1.0, 0.3333, 0.122], ["Ga", 0.1667, 0.6667, 0.1629], ["Ga", 0.3333, 1.0, 0.1629], ["Ga", 0.1667, 0.1667, 0.1629], ["Ga", 0.3333, 0.5, 0.1629], ["Ga", 0.5, 0.8333, 0.1629], ["Ga", 0.5, 0.3333, 0.1629], ["Ga", 0.6667, 0.6667, 0.1629], ["Ga", 0.8333, 1.0, 0.1629], ["Ga", 0.6667, 0.1667, 0.1629], ["Ga", 0.8333, 0.5, 0.1629], ["Ga", 0.0, 0.8333, 0.1629], ["Ga", 1.0, 0.3333, 0.1629], ["N", 0.0, 0.5, 0.1763], ["N", 0.1667, 0.8333, 0.1763], ["N", 0.0, 0.0, 0.1763], ["N", 0.1667, 0.3333, 0.1763], ["N", 0.3333, 0.6667, 0.1763], ["N", 0.3333, 0.1667, 0.1763], ["N", 0.5, 0.5, 0.1763], ["N", 0.6667, 0.8333, 0.1763], ["N", 0.5, 0.0, 0.1763], ["N", 0.6667, 0.3333, 0.1763], ["N", 0.8333, 0.6667, 0.1763], ["N", 0.8333, 0.1667, 0.1763], ["Ga", 0.0, 0.5, 0.2172], ["Ga", 0.1667, 0.8333, 0.2172], ["Ga", 0.0, 0.0, 0.2172], ["Ga", 0.1667, 0.3333, 0.2172], ["Ga", 0.3333, 0.6667, 0.2172], ["Ga", 0.3333, 0.1667, 0.2172], ["Ga", 0.5, 0.5, 0.2172], ["Ga", 0.6667, 0.8333, 0.2172], ["Ga", 0.5, 0.0, 0.2172], ["Ga", 0.6667, 0.3333, 0.2172], ["Ga", 0.8333, 0.6667, 0.2172], ["Ga", 0.8333, 0.1667, 0.2172], ["N", 0.1667, 0.6667, 0.2305], ["N", 0.3333, 1.0, 0.2305], ["N", 0.1667, 0.1667, 0.2305], ["N", 0.3333, 0.5, 0.2305], ["N", 0.5, 0.8333, 0.2305], ["N", 0.5, 0.3333, 0.2305], ["N", 0.6667, 0.6667, 0.2305], ["N", 0.8333, 1.0, 0.2305], ["N", 0.6667, 0.1667, 0.2305], ["N", 0.8333, 0.5, 0.2305], ["N", 0.0, 0.8333, 0.2305], ["N", 1.0, 0.3333, 0.2305], ["H", 0.3333, 1.0, 0.2519], ["H", 0.1667, 0.1667, 0.2519], ["H", 0.3333, 0.5, 0.2519], ["H", 0.5, 0.8333, 0.2519], ["H", 0.6667, 0.6667, 0.2519], ["H", 0.6667, 0.1667, 0.2519], ["H", 0.8333, 0.5, 0.2519], ["H", 0.0, 0.8333, 0.2519], ["H", 1.0, 0.3333, 0.2519], ["O", 0.9863, 0.5818, 0.8683], ["Al", 0.6686, 0.4815, 0.6417], ["Ga", 0.271, 0.6303, 0.8214], ["Ga", 0.3615, 0.5154, 0.6952], ["O", 0.099, 0.8861, 0.8772], ["N", 0.0861, 0.4762, 0.8244], ["Ga", 0.3331, 0.0021, 0.948], ["Ga", 0.9435, 0.5415, 0.8268], ["Ga", 0.9472, 0.6191, 0.6457], ["N", 0.8126, 0.6399, 0.6244], ["O", 0.1133, 0.3059, 0.7728], ["N", 0.5687, 0.9959, 0.8225], ["O", 0.5033, 0.4624, 0.6292], ["O", 0.0448, 0.7897, 0.6632], ["Al", 0.2125, 0.0492, 0.8936], ["Ga", 0.6915, 0.1736, 0.7036], ["Al", 0.9661, 0.9016, 0.7465], ["O", 0.9961, 0.0056, 0.9639], ["N", 0.509, 0.9971, 0.9589], ["Al", 0.8804, 0.5789, 0.9382], ["Ga", 0.5832, 0.4046, 0.9395], ["O", 0.1642, 0.5972, 0.766], ["Ga", 0.1903, 0.5252, 0.6423], ["N", 0.0218, 0.6461, 0.7115], ["N", 0.2204, 0.5472, 0.6796], ["N", 0.8447, 0.9114, 0.908], ["Ga", 0.6717, 0.9698, 0.6394], ["O", 0.8238, 0.1799, 0.8346], ["Ga", 0.6378, 0.6516, 0.7242], ["Ga", 0.864, 0.9777, 0.6941], ["O", 0.9648, 0.9824, 0.7802], ["Ga", 0.5062, 0.0575, 0.8881], ["Ga", 0.0009, 0.3097, 0.8441], ["Al", 0.3706, 0.1786, 0.8404], ["O", 0.662, 0.1555, 0.9081], ["Ga", 0.8408, 0.8567, 0.9456], ["Al", 0.1458, 0.9613, 0.6423], ["N", 0.6743, 0.8215, 0.6249], ["O", 0.2492, 0.7826, 0.8138], ["Ga", 0.6683, 0.1689, 0.9452], ["O", 0.3408, 0.6588, 0.9605], ["O", 0.5685, 0.1633, 0.6736], ["O", 0.4303, 0.335, 0.8251], ["N", 0.8693, 0.002, 0.7317], ["Al", 0.902, 0.202, 0.6645], ["O", 0.77, 0.4021, 0.8446], ["O", 0.4941, 0.7231, 0.9176], ["Ga", 0.0598, 0.4337, 0.784], ["O", 0.0265, 0.5255, 0.6273], ["N", 0.5178, 0.0002, 0.626], ["O", 0.0162, 0.1423, 0.6768], ["Ga", 0.8562, 0.4627, 0.7069], ["N", 0.5778, 0.7477, 0.754], ["Ga", 0.7832, 0.7051, 0.8254], ["Al", 0.3855, 0.0546, 0.6843], ["N", 0.9484, 0.7083, 0.8161], ["Al", 0.2745, 0.3359, 0.754], ["O", 0.8351, 0.6861, 0.9606], ["Ga", 0.1796, 0.6718, 0.9451], ["Ga", 0.113, 0.8562, 0.8029], ["O", 0.9996, 0.9586, 0.6254], ["Ga", 0.4006, 0.9599, 0.8069], ["Al", 0.6389, 0.181, 0.6391], ["O", 0.2126, 0.8713, 0.6218], ["O", 0.6196, 0.2694, 0.7975], ["O", 0.3828, 0.621, 0.7934], ["Al", 0.3499, 0.854, 0.6377], ["O", 0.7909, 0.5058, 0.6709], ["N", 0.3167, 0.1544, 0.9608], ["O", 0.0583, 0.9454, 0.7111], ["O", 0.7768, 0.6628, 0.8652], ["O", 0.3117, 0.3321, 0.6805], ["O", 0.4222, 0.02, 0.771], ["Ga", 0.9624, 0.129, 0.7623], ["O", 0.3248, 0.6921, 0.6241], ["Ga", 0.5504, 0.8472, 0.8456], ["N", 0.8088, 0.1768, 0.6302], ["O", 0.7455, 0.0348, 0.6761], ["O", 0.3865, 0.6664, 0.8527], ["O", 0.1954, 0.3705, 0.626], ["Al", 0.0958, 0.7261, 0.8883], ["O", 0.2903, 0.1581, 0.6235], ["N", 0.1418, 0.1442, 0.9134], ["N", 0.6912, 0.8259, 0.8225], ["O", 0.1321, 0.3052, 0.9619], ["Al", 0.1579, 0.1562, 0.9509], ["O", 0.8894, 0.4177, 0.786], ["O", 0.9759, 0.7136, 0.9141], ["O", 0.6535, 0.3314, 0.6241], ["Ga", 0.2898, 0.0838, 0.7554], ["O", 0.6385, 0.5665, 0.7998], ["Ga", 0.3613, 0.6585, 0.7529], ["O", 0.1815, 0.1816, 0.7345], ["O", 0.5372, 0.663, 0.6947], ["Al", 0.5297, 0.3051, 0.7328], ["O", 0.4883, 0.8849, 0.8798], ["Ga", 0.4314, 0.9646, 0.7352], ["Ga", 0.5779, 0.6938, 0.7918], ["Al", 0.9895, 0.3283, 0.9469], ["Al", 0.5314, 0.3738, 0.7962], ["Ga", 0.7879, 0.4995, 0.8776], ["Ga", 0.2166, 0.6974, 0.6958], ["Ga", 0.5245, 0.8423, 0.9468], ["O", 0.2925, 0.192, 0.8708], ["Ga", 0.4026, 0.5472, 0.936], ["Ga", 0.7445, 0.018, 0.8089], ["N", 0.7109, 0.3123, 0.7315], ["N", 0.1907, 0.8289, 0.96], ["Ga", 0.2262, 0.3026, 0.8885], ["O", 0.6512, 0.3141, 0.9629], ["N", 0.3128, 0.7753, 0.7302], ["O", 0.0617, 0.2241, 0.8667], ["N", 0.7796, 0.1083, 0.7739], ["Ga", 0.6933, 0.9436, 0.7472], ["O", 0.5091, 0.1583, 0.8566], ["O", 0.2441, 0.0671, 0.671], ["Ga", 0.9009, 0.8034, 0.8887], ["O", 0.8355, 0.7341, 0.7295], ["Ga", 0.323, 0.3184, 0.6424], ["O", 0.3336, 0.8761, 0.6738], ["O", 0.3211, 0.4893, 0.7351], ["N", 0.1274, 0.8863, 0.7629], ["O", 0.3431, 0.0193, 0.908], ["N", 0.403, 0.1121, 0.7206], ["O", 0.6051, 0.0072, 0.7229], ["Ga", 0.1291, 0.7263, 0.7467], ["Ga", 0.1677, 0.1425, 0.6967], ["N", 0.4933, 0.4838, 0.9577], ["O", 0.8684, 0.3056, 0.6883], ["Ga", 0.9576, 0.108, 0.9027], ["O", 0.2253, 0.6984, 0.9049], ["O", 0.8344, 0.8158, 0.6773], ["O", 0.3109, 0.485, 0.9012], ["O", 0.8319, 0.1997, 0.9637], ["Ga", 0.8207, 0.806, 0.6389], ["Al", 0.3746, 0.6963, 0.8895], ["Ga", 0.7419, 0.2647, 0.7694], ["N", 0.4134, 0.2932, 0.7647], ["Ga", 0.6639, 0.212, 0.8322], ["O", 0.9617, 0.2662, 0.9135], ["O", 0.5814, 0.4675, 0.7201], ["N", 0.0023, 0.507, 0.955], ["Al", 0.9556, 0.7732, 0.6976], ["N", 0.7305, 0.4677, 0.9149], ["O", 0.6797, 0.8448, 0.9632], ["O", 0.2768, 0.0253, 0.8192]]}, "structure_after_r2scan": {"lattice_angstrom": [[9.567, 5.524, 0.0], [-9.567, 5.524, 0.0], [0.0, 0.0, 47.837]], "sites_fractional": [["Ga", 0.0039, 0.5041, 0.587], ["Ga", 0.173, 0.8381, 0.5839], ["Ga", 0.0006, 0.998, 0.5872], ["Ga", 0.17, 0.3362, 0.5866], ["Ga", 0.3388, 0.6722, 0.5853], ["Ga", 0.3321, 0.1669, 0.586], ["Ga", 0.5044, 0.5004, 0.5885], ["Ga", 0.6687, 0.8313, 0.5863], ["Ga", 0.506, 0.0014, 0.586], ["Ga", 0.6664, 0.3333, 0.5843], ["Ga", 0.8329, 0.6632, 0.5854], ["Ga", 0.8361, 0.1715, 0.5905], ["N", 0.1689, 0.6681, 0.5725], ["N", 0.3404, 0.0056, 0.5721], ["N", 0.1639, 0.1674, 0.5731], ["N", 0.3393, 0.5033, 0.5742], ["N", 0.5039, 0.8349, 0.5721], ["N", 0.4995, 0.3344, 0.573], ["N", 0.6661, 0.6629, 0.5725], ["N", 0.8376, 0.0056, 0.5741], ["N", 0.6716, 0.1691, 0.573], ["N", 0.8366, 0.4979, 0.5727], ["N", 0.0016, 0.832, 0.5727], ["N", 0.0027, 0.3363, 0.5748], ["Ga", 0.1666, 0.6665, 0.5319], ["Ga", 0.3352, 0.0015, 0.5318], ["Ga", 0.1655, 0.1664, 0.5324], ["Ga", 0.3349, 0.5005, 0.5327], ["Ga", 0.5008, 0.8338, 0.5319], ["Ga", 0.4995, 0.3338, 0.5323], ["Ga", 0.6658, 0.6659, 0.5322], ["Ga", 0.8343, 0.0017, 0.5332], ["Ga", 0.6678, 0.1665, 0.5324], ["Ga", 0.8343, 0.5, 0.532], ["Ga", 0.9999, 0.8335, 0.5321], ["Ga", 0.9995, 0.3328, 0.5332], ["N", 0.0, 0.5, 0.5188], ["N", 0.1667, 0.8333, 0.5188], ["N", 0.0, 0.0, 0.5188], ["N", 0.1667, 0.3333, 0.5188], ["N", 0.3333, 0.6667, 0.5188], ["N", 0.3333, 0.1667, 0.5188], ["N", 0.5, 0.5, 0.5188], ["N", 0.6667, 0.8333, 0.5188], ["N", 0.5, 0.0, 0.5188], ["N", 0.6667, 0.3333, 0.5188], ["N", 0.8333, 0.6667, 0.5188], ["N", 0.8333, 0.1667, 0.5188], ["Ga", 0.0, 0.5, 0.4779], ["Ga", 0.1667, 0.8333, 0.4779], ["Ga", 0.0, 0.0, 0.4779], ["Ga", 0.1667, 0.3333, 0.4779], ["Ga", 0.3333, 0.6667, 0.4779], ["Ga", 0.3333, 0.1667, 0.4779], ["Ga", 0.5, 0.5, 0.4779], ["Ga", 0.6667, 0.8333, 0.4779], ["Ga", 0.5, 0.0, 0.4779], ["Ga", 0.6667, 0.3333, 0.4779], ["Ga", 0.8333, 0.6667, 0.4779], ["Ga", 0.8333, 0.1667, 0.4779], ["N", 0.1667, 0.6667, 0.4646], ["N", 0.3333, 1.0, 0.4646], ["N", 0.1667, 0.1667, 0.4646], ["N", 0.3333, 0.5, 0.4646], ["N", 0.5, 0.8333, 0.4646], ["N", 0.5, 0.3333, 0.4646], ["N", 0.6667, 0.6667, 0.4646], ["N", 0.8333, 1.0, 0.4646], ["N", 0.6667, 0.1667, 0.4646], ["N", 0.8333, 0.5, 0.4646], ["N", 0.0, 0.8333, 0.4646], ["N", 1.0, 0.3333, 0.4646], ["Ga", 0.1667, 0.6667, 0.4236], ["Ga", 0.3333, 1.0, 0.4236], ["Ga", 0.1667, 0.1667, 0.4236], ["Ga", 0.3333, 0.5, 0.4236], ["Ga", 0.5, 0.8333, 0.4236], ["Ga", 0.5, 0.3333, 0.4236], ["Ga", 0.6667, 0.6667, 0.4236], ["Ga", 0.8333, 1.0, 0.4236], ["Ga", 0.6667, 0.1667, 0.4236], ["Ga", 0.8333, 0.5, 0.4236], ["Ga", 0.0, 0.8333, 0.4236], ["Ga", 1.0, 0.3333, 0.4236], ["N", 0.0, 0.5, 0.4103], ["N", 0.1667, 0.8333, 0.4103], ["N", 0.0, 0.0, 0.4103], ["N", 0.1667, 0.3333, 0.4103], ["N", 0.3333, 0.6667, 0.4103], ["N", 0.3333, 0.1667, 0.4103], ["N", 0.5, 0.5, 0.4103], ["N", 0.6667, 0.8333, 0.4103], ["N", 0.5, 0.0, 0.4103], ["N", 0.6667, 0.3333, 0.4103], ["N", 0.8333, 0.6667, 0.4103], ["N", 0.8333, 0.1667, 0.4103], ["Ga", 0.0, 0.5, 0.3694], ["Ga", 0.1667, 0.8333, 0.3694], ["Ga", 0.0, 0.0, 0.3694], ["Ga", 0.1667, 0.3333, 0.3694], ["Ga", 0.3333, 0.6667, 0.3694], ["Ga", 0.3333, 0.1667, 0.3694], ["Ga", 0.5, 0.5, 0.3694], ["Ga", 0.6667, 0.8333, 0.3694], ["Ga", 0.5, 0.0, 0.3694], ["Ga", 0.6667, 0.3333, 0.3694], ["Ga", 0.8333, 0.6667, 0.3694], ["Ga", 0.8333, 0.1667, 0.3694], ["N", 0.1667, 0.6667, 0.356], ["N", 0.3333, 1.0, 0.356], ["N", 0.1667, 0.1667, 0.356], ["N", 0.3333, 0.5, 0.356], ["N", 0.5, 0.8333, 0.356], ["N", 0.5, 0.3333, 0.356], ["N", 0.6667, 0.6667, 0.356], ["N", 0.8333, 1.0, 0.356], ["N", 0.6667, 0.1667, 0.356], ["N", 0.8333, 0.5, 0.356], ["N", 0.0, 0.8333, 0.356], ["N", 1.0, 0.3333, 0.356], ["H", 0.3333, 1.0, 0.3346], ["H", 0.1667, 0.1667, 0.3346], ["H", 0.3333, 0.5, 0.3346], ["H", 0.5, 0.8333, 0.3346], ["H", 0.6667, 0.6667, 0.3346], ["H", 0.6667, 0.1667, 0.3346], ["H", 0.8333, 0.5, 0.3346], ["H", 0.0, 0.8333, 0.3346], ["H", 1.0, 0.3333, 0.3346], ["Ga", 0.9964, 0.5017, 0.9974], ["Ga", 0.1673, 0.8329, 0.9985], ["Ga", 0.9984, 0.9984, 0.0025], ["Ga", 0.1614, 0.3309, 0.0011], ["Ga", 0.3291, 0.6619, 0.001], ["Ga", 0.3331, 0.166, 0.9993], ["Ga", 0.4961, 0.4948, 0.9972], ["Ga", 0.6661, 0.8322, 0.002], ["Ga", 0.4965, 0.9968, 0.9998], ["Ga", 0.6608, 0.3287, 0.0016], ["Ga", 0.831, 0.6685, 0.9999], ["Ga", 0.8295, 0.1667, 0.0018], ["N", 0.1629, 0.6625, 0.0131], ["N", 0.333, 0.999, 0.0139], ["N", 0.1649, 0.167, 0.0141], ["N", 0.3314, 0.4966, 0.0127], ["N", 0.4966, 0.8296, 0.0132], ["N", 0.4976, 0.3337, 0.0137], ["N", 0.6624, 0.663, 0.0131], ["N", 0.8312, 0.0006, 0.0143], ["N", 0.6618, 0.1629, 0.0143], ["N", 0.8307, 0.4998, 0.0122], ["N", 0.9993, 0.8312, 0.0136], ["N", 0.9971, 0.3365, 0.0133], ["Ga", 0.1657, 0.6661, 0.0538], ["Ga", 0.3332, 1.0, 0.054], ["Ga", 0.1673, 0.1671, 0.0545], ["Ga", 0.3339, 0.4995, 0.0539], ["Ga", 0.4993, 0.8333, 0.0544], ["Ga", 0.4991, 0.3335, 0.0541], ["Ga", 0.6658, 0.6651, 0.054], ["Ga", 0.8333, 0.0004, 0.0549], ["Ga", 0.6653, 0.1658, 0.0547], ["Ga", 0.8338, 0.5003, 0.0537], ["Ga", 0.0006, 0.8327, 0.0542], ["Ga", 0.0001, 0.3349, 0.0542], ["N", 0.0, 0.5, 0.0677], ["N", 0.1667, 0.8333, 0.0677], ["N", 0.0, 0.0, 0.0677], ["N", 0.1667, 0.3333, 0.0677], ["N", 0.3333, 0.6667, 0.0677], ["N", 0.3333, 0.1667, 0.0677], ["N", 0.5, 0.5, 0.0677], ["N", 0.6667, 0.8333, 0.0677], ["N", 0.5, 0.0, 0.0677], ["N", 0.6667, 0.3333, 0.0677], ["N", 0.8333, 0.6667, 0.0677], ["N", 0.8333, 0.1667, 0.0677], ["Ga", 0.0, 0.5, 0.1086], ["Ga", 0.1667, 0.8333, 0.1086], ["Ga", 0.0, 0.0, 0.1086], ["Ga", 0.1667, 0.3333, 0.1086], ["Ga", 0.3333, 0.6667, 0.1086], ["Ga", 0.3333, 0.1667, 0.1086], ["Ga", 0.5, 0.5, 0.1086], ["Ga", 0.6667, 0.8333, 0.1086], ["Ga", 0.5, 0.0, 0.1086], ["Ga", 0.6667, 0.3333, 0.1086], ["Ga", 0.8333, 0.6667, 0.1086], ["Ga", 0.8333, 0.1667, 0.1086], ["N", 0.1667, 0.6667, 0.122], ["N", 0.3333, 1.0, 0.122], ["N", 0.1667, 0.1667, 0.122], ["N", 0.3333, 0.5, 0.122], ["N", 0.5, 0.8333, 0.122], ["N", 0.5, 0.3333, 0.122], ["N", 0.6667, 0.6667, 0.122], ["N", 0.8333, 1.0, 0.122], ["N", 0.6667, 0.1667, 0.122], ["N", 0.8333, 0.5, 0.122], ["N", 0.0, 0.8333, 0.122], ["N", 1.0, 0.3333, 0.122], ["Ga", 0.1667, 0.6667, 0.1629], ["Ga", 0.3333, 1.0, 0.1629], ["Ga", 0.1667, 0.1667, 0.1629], ["Ga", 0.3333, 0.5, 0.1629], ["Ga", 0.5, 0.8333, 0.1629], ["Ga", 0.5, 0.3333, 0.1629], ["Ga", 0.6667, 0.6667, 0.1629], ["Ga", 0.8333, 1.0, 0.1629], ["Ga", 0.6667, 0.1667, 0.1629], ["Ga", 0.8333, 0.5, 0.1629], ["Ga", 0.0, 0.8333, 0.1629], ["Ga", 1.0, 0.3333, 0.1629], ["N", 0.0, 0.5, 0.1763], ["N", 0.1667, 0.8333, 0.1763], ["N", 0.0, 0.0, 0.1763], ["N", 0.1667, 0.3333, 0.1763], ["N", 0.3333, 0.6667, 0.1763], ["N", 0.3333, 0.1667, 0.1763], ["N", 0.5, 0.5, 0.1763], ["N", 0.6667, 0.8333, 0.1763], ["N", 0.5, 0.0, 0.1763], ["N", 0.6667, 0.3333, 0.1763], ["N", 0.8333, 0.6667, 0.1763], ["N", 0.8333, 0.1667, 0.1763], ["Ga", 0.0, 0.5, 0.2172], ["Ga", 0.1667, 0.8333, 0.2172], ["Ga", 0.0, 0.0, 0.2172], ["Ga", 0.1667, 0.3333, 0.2172], ["Ga", 0.3333, 0.6667, 0.2172], ["Ga", 0.3333, 0.1667, 0.2172], ["Ga", 0.5, 0.5, 0.2172], ["Ga", 0.6667, 0.8333, 0.2172], ["Ga", 0.5, 0.0, 0.2172], ["Ga", 0.6667, 0.3333, 0.2172], ["Ga", 0.8333, 0.6667, 0.2172], ["Ga", 0.8333, 0.1667, 0.2172], ["N", 0.1667, 0.6667, 0.2305], ["N", 0.3333, 1.0, 0.2305], ["N", 0.1667, 0.1667, 0.2305], ["N", 0.3333, 0.5, 0.2305], ["N", 0.5, 0.8333, 0.2305], ["N", 0.5, 0.3333, 0.2305], ["N", 0.6667, 0.6667, 0.2305], ["N", 0.8333, 1.0, 0.2305], ["N", 0.6667, 0.1667, 0.2305], ["N", 0.8333, 0.5, 0.2305], ["N", 0.0, 0.8333, 0.2305], ["N", 1.0, 0.3333, 0.2305], ["H", 0.3333, 1.0, 0.2519], ["H", 0.1667, 0.1667, 0.2519], ["H", 0.3333, 0.5, 0.2519], ["H", 0.5, 0.8333, 0.2519], ["H", 0.6667, 0.6667, 0.2519], ["H", 0.6667, 0.1667, 0.2519], ["H", 0.8333, 0.5, 0.2519], ["H", 0.0, 0.8333, 0.2519], ["H", 1.0, 0.3333, 0.2519], ["O", 0.9794, 0.5778, 0.868], ["Al", 0.6663, 0.4781, 0.6418], ["Ga", 0.2606, 0.6255, 0.821], ["Ga", 0.3563, 0.5121, 0.6952], ["O", 0.0923, 0.8826, 0.8769], ["N", 0.0762, 0.4712, 0.824], ["Ga", 0.3299, 0.0016, 0.9477], ["Ga", 0.9349, 0.5376, 0.826], ["Ga", 0.9432, 0.6133, 0.6462], ["N", 0.8106, 0.636, 0.6244], ["O", 0.1066, 0.2998, 0.7727], ["N", 0.5568, 0.9907, 0.8229], ["O", 0.5028, 0.4611, 0.6291], ["O", 0.041, 0.7843, 0.6634], ["Al", 0.2055, 0.0464, 0.8931], ["Ga", 0.6876, 0.17, 0.7042], ["Al", 0.9623, 0.8988, 0.7464], ["O", 0.9917, 0.0033, 0.9637], ["N", 0.5056, 0.9955, 0.9587], ["Al", 0.8745, 0.5751, 0.9379], ["Ga", 0.5781, 0.4017, 0.9393], ["O", 0.1551, 0.5893, 0.7653], ["Ga", 0.1894, 0.5237, 0.6422], ["N", 0.0163, 0.6413, 0.7113], ["N", 0.2149, 0.5435, 0.6795], ["N", 0.8393, 0.9082, 0.9076], ["Ga", 0.6714, 0.9671, 0.6399], ["O", 0.8135, 0.175, 0.8346], ["Ga", 0.6325, 0.6477, 0.724], ["Ga", 0.8654, 0.9732, 0.6947], ["O", 0.9614, 0.9758, 0.7807], ["Ga", 0.4985, 0.0538, 0.8876], ["Ga", 0.9894, 0.3065, 0.8442], ["Al", 0.3616, 0.1748, 0.8398], ["O", 0.6542, 0.1508, 0.9078], ["Ga", 0.8368, 0.8545, 0.9451], ["Al", 0.1408, 0.9525, 0.6432], ["N", 0.6729, 0.8187, 0.6248], ["O", 0.2382, 0.7769, 0.8133], ["Ga", 0.6645, 0.1669, 0.9447], ["O", 0.3368, 0.657, 0.9604], ["O", 0.5667, 0.1595, 0.6737], ["O", 0.4222, 0.3312, 0.8246], ["N", 0.8656, 0.9987, 0.7323], ["Al", 0.8984, 0.1973, 0.6652], ["O", 0.7622, 0.3977, 0.8442], ["O", 0.4883, 0.7205, 0.9172], ["Ga", 0.052, 0.4275, 0.7838], ["O", 0.026, 0.5249, 0.627], ["N", 0.518, 0.9978, 0.6262], ["O", 0.0144, 0.1394, 0.6768], ["Ga", 0.8511, 0.4582, 0.7074], ["N", 0.571, 0.742, 0.7537], ["Ga", 0.7738, 0.7009, 0.8253], ["Al", 0.3838, 0.0523, 0.6843], ["N", 0.9387, 0.7043, 0.8155], ["Al", 0.2678, 0.3305, 0.7537], ["O", 0.8317, 0.6837, 0.9606], ["Ga", 0.1751, 0.6707, 0.9449], ["Ga", 0.1015, 0.8543, 0.802], ["O", 0.9988, 0.9545, 0.6255], ["Ga", 0.3891, 0.9539, 0.8067], ["Al", 0.6391, 0.1792, 0.6395], ["O", 0.2121, 0.8692, 0.622], ["O", 0.6117, 0.2649, 0.7974], ["O", 0.3743, 0.6171, 0.7932], ["Al", 0.3497, 0.8519, 0.638], ["O", 0.7869, 0.5003, 0.6708], ["N", 0.3126, 0.1535, 0.9606], ["O", 0.0506, 0.942, 0.7102], ["O", 0.7689, 0.658, 0.8651], ["O", 0.3089, 0.33, 0.6803], ["O", 0.4169, 0.0149, 0.7708], ["Ga", 0.9536, 0.1218, 0.7637], ["O", 0.3241, 0.6907, 0.624], ["Ga", 0.5389, 0.8412, 0.8455], ["N", 0.8079, 0.1742, 0.6304], ["O", 0.7448, 0.0289, 0.6763], ["O", 0.3745, 0.6617, 0.8526], ["O", 0.1963, 0.3709, 0.6257], ["Al", 0.089, 0.7223, 0.8878], ["O", 0.2924, 0.1598, 0.6233], ["N", 0.1352, 0.1416, 0.9131], ["N", 0.6803, 0.8207, 0.8225], ["O", 0.1271, 0.3027, 0.9619], ["Al", 0.1527, 0.1542, 0.9505], ["O", 0.882, 0.4127, 0.7855], ["O", 0.9702, 0.7096, 0.9139], ["O", 0.6521, 0.3284, 0.6239], ["Ga", 0.2862, 0.0808, 0.755], ["O", 0.6304, 0.5625, 0.7997], ["Ga", 0.3542, 0.6535, 0.7527], ["O", 0.1786, 0.1766, 0.7341], ["O", 0.5318, 0.6597, 0.6943], ["Al", 0.5259, 0.303, 0.7325], ["O", 0.4796, 0.8807, 0.8799], ["Ga", 0.4271, 0.9597, 0.7352], ["Ga", 0.5686, 0.6887, 0.7917], ["Al", 0.9849, 0.3266, 0.9467], ["Al", 0.5244, 0.3704, 0.7959], ["Ga", 0.7817, 0.4951, 0.8772], ["Ga", 0.2103, 0.6937, 0.6958], ["Ga", 0.5204, 0.8407, 0.9463], ["O", 0.2834, 0.1889, 0.8701], ["Ga", 0.3982, 0.5453, 0.9356], ["Ga", 0.7308, 0.0123, 0.8091], ["N", 0.706, 0.3084, 0.7316], ["N", 0.1889, 0.8285, 0.9601], ["Ga", 0.2184, 0.2993, 0.8879], ["O", 0.6454, 0.3105, 0.9628], ["N", 0.3063, 0.7708, 0.7301], ["O", 0.0522, 0.2218, 0.8668], ["N", 0.7707, 0.1017, 0.7741], ["Ga", 0.6878, 0.9381, 0.7471], ["O", 0.4998, 0.1556, 0.8566], ["O", 0.2422, 0.0641, 0.6707], ["Ga", 0.8944, 0.7992, 0.8882], ["O", 0.8309, 0.731, 0.7294], ["Ga", 0.3221, 0.3171, 0.6424], ["O", 0.3303, 0.8734, 0.6739], ["O", 0.315, 0.4843, 0.7348], ["N", 0.122, 0.8832, 0.762], ["O", 0.3369, 0.0186, 0.9079], ["N", 0.3999, 0.1086, 0.7205], ["O", 0.6006, 0.0021, 0.7227], ["Ga", 0.1237, 0.7218, 0.7467], ["Ga", 0.1659, 0.1396, 0.6965], ["N", 0.4885, 0.4815, 0.9575], ["O", 0.8643, 0.3017, 0.6887], ["Ga", 0.9509, 0.1053, 0.9023], ["O", 0.2179, 0.6949, 0.9049], ["O", 0.8292, 0.8093, 0.6773], ["O", 0.3037, 0.4813, 0.9014], ["O", 0.8276, 0.1987, 0.9637], ["Ga", 0.818, 0.8017, 0.6391], ["Al", 0.3667, 0.6922, 0.8894], ["Ga", 0.7338, 0.259, 0.7696], ["N", 0.4094, 0.2906, 0.7641], ["Ga", 0.6536, 0.207, 0.832], ["O", 0.9535, 0.2624, 0.9137], ["O", 0.5793, 0.4643, 0.7188], ["N", 0.9983, 0.5055, 0.955], ["Al", 0.9498, 0.7671, 0.6979], ["N", 0.7242, 0.4642, 0.9146], ["O", 0.6753, 0.8422, 0.9629], ["O", 0.2671, 0.0222, 0.8186]]}, "definitions": "The barrier for holes is the channel's valence edge less the insulator's, and that for electrons is the insulator's conduction edge less the channel's. By our own rule, the glass's valence edge passes over one filled level for every 20 anions, which in oxides usually puts it 0.2 to 0.7 eV under the highest, and with nitrogen can put it further. Its conduction edge passes over up to as many empty levels that are spread over fewer than ten atoms.", "run_times": ["r²SCAN and HSE06 on the channel's crystal (4 atoms): 11 s on 16 vCPUs (Intel Xeon).", "melt, quench and vibrations of the glass with PET-MAD, 6 runs (129 atoms): 3,050 to 4,004 s each on 4 vCPUs (AMD EPYC).", "r²SCAN relaxation of the glass in the DFT code, 6 runs (129 atoms): 147 to 541 s each on 16 vCPUs (AMD EPYC, Intel Xeon).", "levels of the glass in the DFT code, once with HSE06 and twice with dielectric-dependent PBE0, 6 runs (129 atoms): 323 to 1,130 s each on 16 vCPUs (AMD EPYC, Intel Xeon).", "melt and quench of the insulator on the channel with PET-MAD, 10 runs (314 atoms): 800 to 1,915 s each on 16 vCPUs (AMD EPYC, Intel Xeon).", "r²SCAN relaxation of the stack in the DFT code, 10 runs (404 atoms): 433 to 1,512 s each on 16 vCPUs (Intel Xeon)."]}